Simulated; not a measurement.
{"material": "amorphous Zr₅₅Ta₂₁Al₁₇Lu₇ oxide", "nominal_atomic_percent": {"Al": 5.7, "Lu": 2.35, "O": 66.5, "Ta": 7.04, "Zr": 18.43}, "how_its_cells_were_made": "The learned potential PET-MAD-S 1.6 cooled 6 melts of about 100 atoms (starting temperature 3500 to 4000 K) at 78 to 89 K/ps, with its pressure corrected to DFT's, to 45% of their starting temperature, and then to 300 K in a few ps. VASP, in r²SCAN+rVV10 without spin, then relaxed each glass's atoms and volume at 0 K. Springs kept the hot anions from pairing. So fast a quench leaves more disorder than a real glass has, and the composition may really crystallise or unmix.", "cell": "Number 2 of 6. One cell's values scatter about the glass's.", "atoms_in_the_cell": {"Al": 5, "Lu": 2, "O": 66, "Ta": 7, "Zr": 19}, "structure": {"method": "A learned potential's quench, last relaxed in r²SCAN+rVV10 by our DFT code.", "cubic_cell_side_angstrom": 10.569, "positions_angstrom": {"Al": [[6.05, 5.88, 0.03], [2.3, 1.08, 9.45], [8.24, 3.6, 0.73], [3.32, 7.65, 0.91], [4.95, 6.61, 4.82]], "Lu": [[3.15, 0.14, 2.04], [4.44, 1.28, 7.55]], "O": [[1.01, 5.56, 3.82], [0.5, 0.9, 5.77], [4.4, 9.07, 1.09], [0.31, 8.57, 4.03], [8.97, 0.17, 2.24], [7.34, 6.82, 0.83], [5.84, 5.71, 8.88], [6.96, 9.55, 0.79], [8.36, 1.56, 6.84], [7.95, 8.34, 8.39], [1.67, 3.62, 5.67], [7.29, 1.65, 3.83], [2.54, 2.13, 8.1], [6.36, 3.07, 5.9], [2.68, 1.67, 0.49], [7.24, 8.33, 5.93], [6.35, 0.21, 8.43], [6.12, 5.62, 5.96], [9.36, 5.02, 0.09], [4.35, 3.83, 7.43], [8.12, 3.46, 8.98], [2.88, 6.11, 7.49], [1.23, 8.95, 8.02], [8.61, 8.14, 2.68], [5.08, 8.19, 8.78], [10.25, 6.7, 9.08], [10.35, 3.18, 7.83], [3.58, 5.66, 4.19], [7.18, 2.12, 1.16], [5.48, 2.56, 9.19], [6.49, 9.59, 3.35], [8.72, 10.21, 5.08], [5.16, 0.88, 0.97], [4.68, 0.63, 3.49], [5.37, 3.59, 3.47], [9.34, 10.39, 8.23], [8.75, 3.74, 5.26], [2.37, 7.98, 5.55], [6.58, 4.28, 0.42], [2.57, 6.25, 1.78], [3.65, 10.54, 9.27], [0.03, 5.37, 6.72], [2.47, 7.32, 9.96], [9.51, 2.42, 0.34], [4.8, 7.79, 6.23], [0.6, 1.12, 9.76], [9.03, 6.03, 4.3], [5.77, 0.35, 5.88], [0.07, 7.03, 1.53], [10.17, 9.09, 10.47], [3.29, 9.99, 6.76], [2.49, 2.42, 3.04], [3.69, 2.03, 5.51], [2.44, 10.5, 4.36], [9.94, 8.35, 6.51], [2.08, 8.69, 1.99], [8.24, 4.32, 2.46], [6.38, 6.46, 3.59], [1.27, 4.14, 1.42], [1.18, 4.63, 9.2], [0.1, 2.71, 4.04], [8.08, 5.61, 7.63], [0.91, 0.42, 2.12], [4.86, 6.7, 0.97], [4.07, 3.94, 1.01], [4.27, 8.04, 3.65]], "Ta": [[5.38, 2.71, 0.45], [5.45, 2.01, 4.55], [7.17, 0.37, 2.15], [9.95, 8.55, 8.69], [10.5, 4.6, 5.04], [1.88, 1.85, 4.75], [9.59, 4.87, 8.52]], "Zr": [[10.46, 9.21, 1.92], [0.79, 2.16, 1.12], [6.49, 7.17, 7.5], [8.88, 6.22, 1.96], [7.15, 4.61, 4.31], [3.05, 4.43, 2.64], [5.43, 9.83, 9.95], [1.12, 5.87, 0.18], [9.44, 1.77, 8.84], [9.09, 1.6, 5.0], [7.66, 10.16, 6.98], [2.36, 4.16, 7.56], [1.06, 9.44, 5.94], [2.09, 7.32, 3.64], [6.31, 4.05, 7.73], [3.14, 7.95, 7.89], [8.84, 8.11, 4.76], [6.1, 8.01, 2.14], [4.32, 9.61, 5.07]]}}, "density": {"method": "The volume that VASP's r²SCAN+rVV10 gave after the learned potential's quench.", "known_error": "It was 4% from the measured density (root mean square) in 45 oxide glasses and dense films.", "g_per_cm3": 6.39}, "thermal_conductivity": {"method": "Calculated by the harmonic theory of Allen and Feldman, in r²SCAN+rVV10 without spin, by our plane-wave PAW DFT code. That relaxed the cell's atoms again at its volume, to 0.003 eV/Å, and found its force constants by perturbation theory, at 500 eV and Γ. They were interpolated to 4×4×4 wavevectors, with the long-ranged forces of the Born charges. A mode's diffusivity sums its couplings to the others by the heat flux, and we gave that sum's delta function a Gaussian's standard deviation of 1.2 meV, which is four spacings of the lower half of the modes. The modes have Bose–Einstein statistics, and the structure is frozen at every temperature. Anharmonicity, the long free paths of sound waves, any electrons' heat and a film's interfaces are left out.", "known_error": "It usually reads low, and it failed its check on films. For about 55 bulk oxide glasses at room temperature, it gave a median 0.8 of the measured value, and 0.65 to 1.1 for eight in ten. About a quarter of those were measured as diffusivities, which we multiplied by our own heat capacities. For 19 oxide and nitride films the median was 0.8 too, but that range was 0.5 to 1.6, and it predicted the changes between one laboratory's films no better than assuming none. In–Zn and In–Ga–Zn oxides read 0.45 to 0.75, and no oxide of Hf or Zr could be checked. Other temperatures are nearly unchecked, and the cold values can be much lower still, as Si₃N₄'s was at 100 K.", "at_300_k_w_per_m_k": 0.983, "along_x_y_and_z_at_300_k_w_per_m_k": [1.0, 1.04, 0.899], "by_temperature_w_per_m_k": {"100 K": 0.454, "150 K": 0.656, "200 K": 0.803, "250 K": 0.908, "300 K": 0.983, "400 K": 1.08, "500 K": 1.13, "600 K": 1.16}}, "dielectric_response": {"method": "Perturbation theory in r²SCAN+rVV10 by our DFT code, on a shifted 2×2×2 mesh, with the ions' part from the harmonic modes at Γ. One soft mode can dominate that part in a cell.", "known_error": "These weren't themselves checked against measurements. In 356 oxide cells both constants were a median 2% above those of a method in VASP, whose static constant erred by about 25% against measured oxides. That one was 1.6 to 1.8 times too high for five of nine films with much La or Zr, and only 0.4 to 0.6 of the four highest measured constants, those of Nb₂O₅, SrTa₂O₆, LaLuO₃ and a bismuth borate.", "electronic_dielectric_constant": 4.57, "static_dielectric_constant": 23.7, "mean_born_charges_e": {"Al": 3.05, "Lu": 3.78, "O": -2.48, "Ta": 6.01, "Zr": 5.2}}, "run_times": ["r²SCAN+rVV10 relaxation, perturbation theory with a field and Allen–Feldman sums in our DFT code (99 atoms): 514 s on 16 vCPUs (AMD EPYC)."]}